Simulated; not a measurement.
{"formula": "CaPdSi2", "space_group": "Cmcm", "property": "electric field gradients and quadrupole couplings", "method": {"name": "r²SCAN", "program": "our DFT code", "known_error": "In our tests on 74 crystals, 83 quadrupole couplings of various elements lay typically 10% from the measured ones, and within 25% four times in five, though small ones can be far off."}, "notes": ["The gradients are for atoms at rest. Vzz is the tensor's principal value of largest size. A coupling is the size of eQVzz/h, for the isotope's tabulated quadrupole moment Q (Stone, IAEA, INDC(NDS)-0833, 2021). A site's number counts its element's sites in the structure's order.", "The gradient at Pd is what is left of large parts that cancel. In our repeats of gradients over 0.3 × 10²¹ V/m² that passed our other checks, our DFT code's and VASP's sizes differed by over a quarter at 3 of 36 sites of Pd and 12 of 55 of Pt."], "caution": "Some of these results are doubtful; see the notes after them.", "structure": {"cell": {"a": 4.203, "b": 17.863, "c": 3.949}, "sites": [["Ca", "4c", 0, 0.1041, 0.25], ["Pd", "4c", 0, 0.3268, 0.25], ["Si", "4c", 0, 0.4628, 0.25], ["Si", "4c", 0, 0.7524, 0.25]], "relaxed_in": "r²SCAN", "starting_structure": "a calculated one from the Open Quantum Materials Database"}, "values": {"sites": {"Ca": {"Vzz_1e21_V_per_m2": 1.63, "asymmetry": 0.24, "Vzz_axis": "along b", "isotope": "43Ca", "quadrupole_coupling_size_MHz": 1.6, "highest_NQR_line_MHz": 0.342}, "Pd": {"Vzz_1e21_V_per_m2": -5.78, "asymmetry": 0.3, "isotope": "105Pd", "quadrupole_coupling_size_MHz": 92.2, "highest_NQR_line_MHz": 27.2}, "Si1": {"Vzz_1e21_V_per_m2": -1.65, "asymmetry": 0.32}, "Si2": {"Vzz_1e21_V_per_m2": -3.98, "asymmetry": 0.22}}}, "ground_state": {"method": "r²SCAN", "program": "our DFT code", "energy_above_hull_meV_per_atom": 43, "magnetic_order": "none"}, "notes_on_the_results": {"notes": ["At Pd, Si1 and Si2, a coarser mesh of k-points may change the gradient by up to a quarter, or by 0.04 × 10²¹ V/m² where it is small.", "The remaining notes are on the crystal's structure and ground state.", "Learned potentials relaxed some other structures of this formula and put them higher, and DFT didn't calculate them, so one may still be lower."]}, "run_times": {"this_property": ["Our DFT code, r²SCAN single point with electric field gradients, 2 runs (8 atoms): 8 s (1,200 k-points) and 14 s (2,816 k-points) on 16 vCPUs (AMD EPYC)."]}}